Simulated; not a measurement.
{"formula": "MnPd4In3", "space_group": "P4/mmm", "property": "plasma frequency and Fermi velocity", "method": {"name": "r²SCAN", "program": "The DFT code and BoltzTraP2 26.3.1", "known_error": "In our tests on 28 metals, its plasma frequencies missed the measured ones by 13% in the median and were mostly too high, most of all in the magnets Fe and FeSn, at 1.7 and 2.6 times the measured."}, "notes": ["BoltzTraP2 interpolated the bands from 2370 irreducible k-points. The sums over the Fermi surface are at 300 K, without spin–orbit coupling. The plasma frequency is Drude's, unscreened. All electrons are taken to have one mean free path λ, which isn't calculated. Correlations that make electrons heavier are left out.", "These are the figures of the magnetic order that is given, and can change much with that order.", "The remaining notes are on the crystal's structure and ground state.", "r²SCAN can give a metal moments that are too large, or that the real one lacks, and can choose the wrong order."], "caution": "The crystal's structure or ground state is in some doubt; see the notes after the results.", "structure": {"cell": {"a": 4.554, "c": 6.495}, "sites": [["Mn", "1a", 0, 0, 0], ["Pd", "4i", 0, 0.5, 0.2458], ["In", "1b", 0, 0, 0.5], ["In", "1c", 0.5, 0.5, 0], ["In", "1d", 0.5, 0.5, 0.5]], "relaxed_in": "r²SCAN", "starting_structure": "a calculated one from the Alexandria database"}, "values": {"plasma_frequency_eV": 6.99, "rms_fermi_velocity_1e5_m_per_s": 9.35, "resistivity_times_mean_free_path_1e-16_ohm_m2": 9.55, "lowest_plasma_frequency_eV": 6.84, "highest_plasma_frequency_eV": 7.07, "resistivity_times_mean_free_path_along_best_axis_1e-16_ohm_m2": 9.3, "resistivity_times_mean_free_path_along_worst_axis_1e-16_ohm_m2": 10.1, "spin_polarisation_of_current_percent": 11}, "ground_state": {"method": "r²SCAN", "program": "dft", "energy_above_hull_meV_per_atom": 7, "magnetic_order": "ferromagnetic", "kind_of_order_is_decided_in_this_method": false}, "notes_on_the_results": {"notes": ["The plasma frequency is 7.07 eV in the ab plane and 6.84 along c, with a root mean square of 6.99.", "The resistivity times λ is 9.30 × 10⁻¹⁶ Ω m² in the ab plane and 10.1 along c, with a harmonic mean of 9.55.", "The mean plasma frequency is 5.20 eV for the majority spin and 4.68 eV for the minority spin, which add in squares. In these sums the two spins have 0.17 and 0.20 states per eV and atom, with root-mean-square velocities of 10.3 and 8.49 × 10⁵ m/s. With one relaxation time, the current's spin polarisation is 11%, in favour of the majority spin.", "The remaining notes are on the crystal's structure and ground state.", "The magnetic order is undecided, since the states that were compared may fill their orbitals differently."]}, "run_times": {"this_property": ["r²SCAN single point with band energies, 13 runs (8 atoms, 640 k-points, spin-polarised): from 15 s (bands at 60 k-points) to 25 s (bands at 320 k-points) on 16 vCPUs (AMD EPYC), summing to 4.5 min.", "BoltzTraP2, band interpolation and Boltzmann transport, 5 runs (8 atoms): from 15 s (11 bands, 60 irreducible k-points) to 56 s (12 bands, 2,370 irreducible k-points) on 4 vCPUs (AMD EPYC), summing to 2.2 min.", "Together these used 81 vCPU-minutes."]}}